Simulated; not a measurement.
{"material": "amorphous Ga₀.₉Hf₀.₁O₁.₃₃N₀.₁₅ on Ge", "family": "amorphous insulators on silicon, germanium and other cubic channels", "design": {"channel": "Ge", "host": "Ga", "guest": "Hf", "share": 0.1, "nitrogen": 0.1}, "what": "one periodic stack of amorphous Ga₀.₉Hf₀.₁O₁.₃₃N₀.₁₅ and Ge(001), with two interfaces", "formula": "Ga54Hf6Ge88N10O94", "method": "A stack is periodic, with two abrupt interfaces on Ge(001), and has no native oxide, interlayer, hydrogen or fixed charge. The insulator has just enough extra anions to take the electrons of the faces' cut bonds. The insulator was melted and quenched between the faces by the learned potential PET-MAD, with every mass set to 25 u, under restraints that keep the channel whole, its back bonds free of anions, the anions apart and the film unpolarised. Then r²SCAN relaxed it for up to about eight steps at one k-point, with the channel's inner planes held, and lined up the two sides by the potentials at their atoms. The insulator's edges are medians over 6 cells of the glass alone, which PET-MAD quenched and r²SCAN relaxed. They are from PBE0 with 1/ε∞ of exact exchange, in one snapshot of PET-MAD's zero-point and 300 K vibrations. The channel's edges are HSE06's at r²SCAN's lattice, with the valence edge raised as spin–orbit coupling raises r²SCAN's. The code is our DFT code, but for the channel's lattice and spin–orbit shift and the glass's ε∞, which are VASP's.", "check_against_measurements": {"summary": "This method failed its check, against internal photoemission from one group on 12 channels and photoemission from seven groups on silicon. Between channels, a change in the insulator's conduction edge over the channel's valence edge was 0.68 eV off (root mean square), where 0.5 was allowed and predicting no change gives 0.70. A change of insulator was 0.69 eV off for electrons, against 0.64, and 0.87 for holes, against 0.92. Without silica, both were about twice as far off as predicting no change. Against internal photoemission, the conduction edges of insulators other than silica lay 0.5 eV too low on silicon, on average, and 0.5 eV too high on germanium. Barriers for holes were 0.7 eV too high on average, and Al₂O₃'s and HfO₂'s on silicon 0.9 to 2.3 eV too high. Nine of the alloy channels weren't compared, SiGe among them. The channel's gap, which the barrier for electrons subtracts, is unchecked, as are the density, the permittivity and the bonds.", "properties": {}}, "caveats": ["The potential feels no long-range field, and it sets where the ions near the interface end up, and so the interface's dipole. Melting eight pairs again in r²SCAN moved their mean barriers by up to 0.7 eV, and the standard errors leave that out.", "A stack has a gap if r²SCAN gives it over 0.3 eV at its one k-point. The others are averaged in, and the mean is unsound if they are the majority.", "By our own rule, a cell is partly crystallised if its cations' strongest Bragg peak is over half a perfect crystal's. Glassy ones have 0.15 to 0.4 of it, and some lie between.", "The hybrid's gaps of these glasses can miss those of real films by about 2 eV either way. Silica's is 9.9 eV against a measured 8.9 (Afanas'ev and Stesmans, 2000)."], "this_stack": {"electron_barrier_ev": 0.544, "hole_barrier_ev": 3.186, "r2scan_gap_at_one_k_point_ev": 0.619}, "mean_of_all_stacks": {"electron_barrier_ev": 0.589, "hole_barrier_ev": 3.138, "percent_with_a_gap": 100.0}, "partly_crystallised": false, "strongest_bragg_peak_of_the_cations": 0.16, "mean_atom_of_the_channel_faces": {"bonds_to_insulator_anions": 2.125, "bonds_to_insulator_cations": 0.062, "bonds_along_the_face": 0.0, "share_with_under_four_bonds": 0.0}, "largest_force_left_ev_angstrom": 0.107, "quench_ps": 14.7, "structure_from_learned_potential": {"lattice_angstrom": [[11.361, 0.0, 0.0], [0.0, 11.361, 0.0], [0.0, 0.0, 34.042]], "sites_fractional": [["Ge", 0.0211, 0.0219, 0.4179], ["Ge", 0.2313, 0.2266, 0.4197], ["Ge", 0.975, 0.4814, 0.4196], ["Ge", 0.278, 0.7641, 0.4253], ["Ge", 0.4821, 0.9831, 0.422], ["Ge", 0.7816, 0.2558, 0.4204], ["Ge", 0.5307, 0.5066, 0.4139], ["Ge", 0.7432, 0.7151, 0.4194], ["Ge", 0.1243, 0.3744, 0.3792], ["Ge", 0.3733, 0.1183, 0.3776], ["Ge", 0.1306, 0.8684, 0.3807], ["Ge", 0.3807, 0.6285, 0.3784], ["Ge", 0.6358, 0.3587, 0.3759], ["Ge", 0.8862, 0.1266, 0.3743], ["Ge", 0.629, 0.8709, 0.3813], ["Ge", 0.8744, 0.615, 0.3737], ["Ge", 0.0046, 0.2553, 0.3336], ["Ge", 0.2478, 0.9956, 0.3354], ["Ge", 0.0016, 0.7499, 0.3363], ["Ge", 0.2514, 0.5006, 0.3371], ["Ge", 0.4974, 0.2454, 0.3355], ["Ge", 0.7509, 0.9986, 0.3368], ["Ge", 0.5043, 0.7529, 0.3355], ["Ge", 0.7469, 0.4944, 0.3331], ["Ge", 0.125, 0.125, 0.292], ["Ge", 0.375, 0.375, 0.292], ["Ge", 0.125, 0.625, 0.292], ["Ge", 0.375, 0.875, 0.292], ["Ge", 0.625, 0.125, 0.292], ["Ge", 0.875, 0.375, 0.292], ["Ge", 0.625, 0.625, 0.292], ["Ge", 0.875, 0.875, 0.292], ["Ge", 0.0, 0.0, 0.2503], ["Ge", 0.25, 0.25, 0.2503], ["Ge", 0.0, 0.5, 0.2503], ["Ge", 0.25, 0.75, 0.2503], ["Ge", 0.5, 0.0, 0.2503], ["Ge", 0.75, 0.25, 0.2503], ["Ge", 0.5, 0.5, 0.2503], ["Ge", 0.75, 0.75, 0.2503], ["Ge", 0.125, 0.375, 0.2086], ["Ge", 0.375, 0.125, 0.2086], ["Ge", 0.125, 0.875, 0.2086], ["Ge", 0.375, 0.625, 0.2086], ["Ge", 0.625, 0.375, 0.2086], ["Ge", 0.875, 0.125, 0.2086], ["Ge", 0.625, 0.875, 0.2086], ["Ge", 0.875, 0.625, 0.2086], ["Ge", 0.0, 0.25, 0.1669], ["Ge", 0.25, 0.0, 0.1669], ["Ge", 0.0, 0.75, 0.1669], ["Ge", 0.25, 0.5, 0.1669], ["Ge", 0.5, 0.25, 0.1669], ["Ge", 0.75, 0.0, 0.1669], ["Ge", 0.5, 0.75, 0.1669], ["Ge", 0.75, 0.5, 0.1669], ["Ge", 0.125, 0.125, 0.1251], ["Ge", 0.375, 0.375, 0.1251], ["Ge", 0.125, 0.625, 0.1251], ["Ge", 0.375, 0.875, 0.1251], ["Ge", 0.625, 0.125, 0.1251], ["Ge", 0.875, 0.375, 0.1251], ["Ge", 0.625, 0.625, 0.1251], ["Ge", 0.875, 0.875, 0.1251], ["Ge", 0.0071, 0.9945, 0.0834], ["Ge", 0.255, 0.2507, 0.085], ["Ge", 0.0058, 0.4972, 0.0831], ["Ge", 0.2548, 0.7501, 0.0813], ["Ge", 0.4996, 0.9989, 0.082], ["Ge", 0.7554, 0.2456, 0.0828], ["Ge", 0.5016, 0.4999, 0.0828], ["Ge", 0.7529, 0.748, 0.0827], ["Ge", 0.1521, 0.3912, 0.0436], ["Ge", 0.364, 0.1193, 0.0421], ["Ge", 0.1323, 0.8766, 0.0384], ["Ge", 0.3952, 0.6384, 0.0397], ["Ge", 0.6268, 0.3706, 0.0427], ["Ge", 0.8926, 0.126, 0.0432], ["Ge", 0.6318, 0.8769, 0.0416], ["Ge", 0.8828, 0.6222, 0.042], ["Ge", 0.0397, 0.2485, 0.008], ["Ge", 0.2464, 0.0072, 0.9912], ["Ge", 0.0183, 0.7309, 0.9981], ["Ge", 0.2701, 0.5236, 0.9966], ["Ge", 0.4781, 0.2631, 0.0039], ["Ge", 0.7635, 0.0014, 0.0037], ["Ge", 0.5415, 0.7373, 0.9941], ["Ge", 0.7431, 0.5076, 0.0032], ["O", 0.3702, 0.8595, 0.6131], ["O", 0.7686, 0.9995, 0.6225], ["O", 0.4997, 0.4527, 0.4631], ["O", 0.0322, 0.3817, 0.6399], ["O", 0.9857, 0.7364, 0.945], ["Ga", 0.8654, 0.7595, 0.6953], ["O", 0.5348, 0.4918, 0.923], ["O", 0.0813, 0.5742, 0.7564], ["O", 0.4045, 0.1089, 0.6615], ["O", 0.156, 0.9444, 0.9483], ["Hf", 0.3471, 0.9228, 0.5627], ["O", 0.949, 0.6127, 0.6808], ["O", 0.2889, 0.2884, 0.4623], ["Ga", 0.869, 0.8733, 0.4876], ["Ga", 0.0794, 0.8692, 0.6498], ["O", 0.6657, 0.1718, 0.6721], ["O", 0.2179, 0.2717, 0.6749], ["O", 0.7132, 0.9161, 0.5001], ["O", 0.5505, 0.3593, 0.85], ["Ga", 0.4002, 0.9413, 0.6563], ["O", 0.8196, 0.8598, 0.8813], ["Ga", 0.088, 0.668, 0.4902], ["O", 0.076, 0.5205, 0.8984], ["O", 0.503, 0.2386, 0.951], ["Ga", 0.8004, 0.7053, 0.8569], ["Ga", 0.0074, 0.678, 0.7918], ["O", 0.3771, 0.3848, 0.986], ["N", 0.5278, 0.6813, 0.5133], ["O", 0.8732, 0.7249, 0.7506], ["Ga", 0.9746, 0.2335, 0.6231], ["Ga", 0.638, 0.1496, 0.9357], ["Ga", 0.5345, 0.7973, 0.8074], ["O", 0.5689, 0.9007, 0.6595], ["Ga", 0.1493, 0.6869, 0.58], ["Hf", 0.2008, 0.4451, 0.5545], ["O", 0.6507, 0.6239, 0.985], ["Ga", 0.6998, 0.5054, 0.9155], ["O", 0.987, 0.3435, 0.972], ["O", 0.6451, 0.5966, 0.4383], ["O", 0.8204, 0.7375, 0.4625], ["N", 0.8338, 0.2368, 0.5957], ["Ga", 0.1822, 0.4849, 0.793], ["O", 0.796, 0.3809, 0.6678], ["Ga", 0.1807, 0.1464, 0.5621], ["Hf", 0.7084, 0.9796, 0.8533], ["Ga", 0.6144, 0.8129, 0.5301], ["Ga", 0.8032, 0.0897, 0.573], ["N", 0.0311, 0.7966, 0.5996], ["Ga", 0.4386, 0.629, 0.92], ["O", 0.1352, 0.6297, 0.9833], ["O", 0.3896, 0.127, 0.8057], ["O", 0.9032, 0.9957, 0.5459], ["Ga", 0.9062, 0.4914, 0.645], ["O", 0.1122, 0.1528, 0.6118], ["Ga", 0.1335, 0.3439, 0.7135], ["N", 0.2422, 0.6988, 0.4717], ["O", 0.5195, 0.0545, 0.4653], ["O", 0.0018, 0.7997, 0.5115], ["O", 0.6047, 0.0133, 0.9076], ["O", 0.3787, 0.8041, 0.8194], ["O", 0.7568, 0.6605, 0.908], ["O", 0.1334, 0.1397, 0.9804], ["O", 0.918, 0.6173, 0.835], ["Ga", 0.4676, 0.9271, 0.9285], ["O", 0.8071, 0.1441, 0.7341], ["O", 0.8728, 0.3736, 0.4371], ["O", 0.1712, 0.6279, 0.8196], ["Ga", 0.0313, 0.9045, 0.5535], ["O", 0.9808, 0.3357, 0.7336], ["Ga", 0.7104, 0.2712, 0.6307], ["Ga", 0.4046, 0.4298, 0.8534], ["Ga", 0.1471, 0.3689, 0.8962], ["O", 0.7804, 0.7483, 0.6479], ["N", 0.3076, 0.3516, 0.8918], ["Ga", 0.2285, 0.1252, 0.6529], ["Ga", 0.3925, 0.3656, 0.4913], ["N", 0.9919, 0.136, 0.8044], ["O", 0.3903, 0.9866, 0.9723], ["O", 0.5444, 0.9478, 0.8302], ["O", 0.2068, 0.7603, 0.893], ["Ga", 0.0962, 0.6135, 0.7039], ["O", 0.7838, 0.4438, 0.9569], ["Ga", 0.9521, 0.4694, 0.8611], ["Ga", 0.352, 0.2882, 0.7722], ["O", 0.7294, 0.1923, 0.463], ["O", 0.1916, 0.549, 0.6063], ["O", 0.6776, 0.141, 0.5394], ["Ga", 0.8834, 0.2871, 0.9343], ["Ga", 0.6337, 0.3005, 0.5428], ["Ga", 0.6808, 0.8589, 0.6233], ["O", 0.2785, 0.7539, 0.5515], ["Hf", 0.7086, 0.2929, 0.8501], ["O", 0.7461, 0.8908, 0.7146], ["O", 0.0539, 0.4133, 0.8196], ["O", 0.145, 0.7609, 0.6911], ["O", 0.9435, 0.9026, 0.6793], ["Ga", 0.6608, 0.0699, 0.4899], ["O", 0.6623, 0.1065, 0.9861], ["Ga", 0.0344, 0.0598, 0.9425], ["Ga", 0.8628, 0.7154, 0.6001], ["O", 0.338, 0.4282, 0.8041], ["Ga", 0.4217, 0.2542, 0.5839], ["O", 0.1823, 0.9634, 0.753], ["O", 0.9273, 0.9872, 0.4563], ["Ga", 0.1382, 0.6458, 0.9267], ["Ga", 0.201, 0.4159, 0.6408], ["Ga", 0.3622, 0.6695, 0.5096], ["Ga", 0.5156, 0.1655, 0.6983], ["Ga", 0.1983, 0.931, 0.8934], ["Hf", 0.8069, 0.0315, 0.6809], ["Ga", 0.4155, 0.3695, 0.9323], ["O", 0.507, 0.9227, 0.5454], ["O", 0.3028, 0.3581, 0.6005], ["O", 0.3613, 0.9677, 0.8902], ["O", 0.1888, 0.4863, 0.6912], ["O", 0.4669, 0.287, 0.5314], ["Ga", 0.2363, 0.8872, 0.7113], ["Ga", 0.7582, 0.8269, 0.7687], ["Ga", 0.8344, 0.7932, 0.9314], ["O", 0.9306, 0.1605, 0.6716], ["Ga", 0.9876, 0.2983, 0.7881], ["O", 0.3827, 0.8738, 0.4399], ["Ga", 0.532, 0.1363, 0.7775], ["O", 0.5941, 0.7871, 0.7576], ["Hf", 0.0893, 0.9759, 0.7984], ["N", 0.4975, 0.7674, 0.9428], ["O", 0.6895, 0.7595, 0.8231], ["O", 0.3998, 0.5986, 0.8672], ["Ga", 0.6052, 0.5479, 0.4963], ["O", 0.7203, 0.7879, 0.5755], ["O", 0.1028, 0.5873, 0.5383], ["O", 0.8262, 0.3032, 0.8039], ["O", 0.8786, 0.5594, 0.5987], ["N", 0.2065, 0.9687, 0.6633], ["O", 0.6821, 0.4386, 0.524], ["O", 0.7835, 0.4521, 0.8705], ["O", 0.6568, 0.1476, 0.8125], ["O", 0.0093, 0.8305, 0.8064], ["O", 0.723, 0.2672, 0.9117], ["O", 0.0189, 0.5534, 0.4616], ["N", 0.9912, 0.3046, 0.8881], ["Ga", 0.3794, 0.986, 0.8349], ["O", 0.7878, 0.9618, 0.7985], ["O", 0.8289, 0.8915, 0.9729], ["O", 0.1937, 0.3268, 0.7629], ["Ga", 0.9747, 0.1562, 0.8609], ["O", 0.1296, 0.1198, 0.4382], ["O", 0.0635, 0.0446, 0.8891], ["Ga", 0.8172, 0.127, 0.7882], ["O", 0.5778, 0.2932, 0.5981], ["O", 0.2134, 0.9618, 0.838], ["Ga", 0.8569, 0.2736, 0.7045], ["O", 0.3964, 0.8656, 0.7063], ["O", 0.2985, 0.5654, 0.9441], ["O", 0.8923, 0.1257, 0.9488], ["O", 0.3305, 0.4956, 0.5203], ["Ga", 0.5625, 0.8855, 0.7152], ["O", 0.1514, 0.2868, 0.54], ["O", 0.8108, 0.121, 0.8624], ["O", 0.1705, 0.9889, 0.548], ["N", 0.4845, 0.2613, 0.7429], ["O", 0.5592, 0.0383, 0.7337], ["Ga", 0.2838, 0.7011, 0.847], ["O", 0.3381, 0.1136, 0.5794]]}, "structure_after_r2scan": {"lattice_angstrom": [[11.361, 0.0, 0.0], [0.0, 11.361, 0.0], [0.0, 0.0, 34.042]], "sites_fractional": [["Ge", 0.0111, 0.021, 0.4147], ["Ge", 0.2208, 0.2247, 0.4171], ["Ge", 0.9684, 0.4821, 0.4165], ["Ge", 0.2674, 0.7664, 0.4225], ["Ge", 0.4723, 0.9833, 0.4179], ["Ge", 0.775, 0.2576, 0.4183], ["Ge", 0.5182, 0.5079, 0.4112], ["Ge", 0.7308, 0.7139, 0.4168], ["Ge", 0.119, 0.375, 0.3779], ["Ge", 0.3655, 0.1195, 0.3757], ["Ge", 0.1227, 0.8682, 0.3793], ["Ge", 0.3724, 0.6302, 0.3769], ["Ge", 0.6279, 0.3597, 0.3757], ["Ge", 0.8792, 0.1285, 0.3725], ["Ge", 0.6229, 0.8726, 0.3802], ["Ge", 0.8664, 0.6158, 0.3724], ["Ge", 0.0021, 0.2542, 0.3324], ["Ge", 0.2435, 0.9935, 0.3341], ["Ge", 0.9977, 0.7475, 0.3348], ["Ge", 0.2486, 0.4987, 0.3355], ["Ge", 0.4944, 0.2439, 0.3342], ["Ge", 0.7482, 0.9972, 0.3353], ["Ge", 0.5016, 0.7514, 0.3345], ["Ge", 0.7428, 0.4918, 0.3321], ["Ge", 0.125, 0.125, 0.292], ["Ge", 0.375, 0.375, 0.292], ["Ge", 0.125, 0.625, 0.292], ["Ge", 0.375, 0.875, 0.292], ["Ge", 0.625, 0.125, 0.292], ["Ge", 0.875, 0.375, 0.292], ["Ge", 0.625, 0.625, 0.292], ["Ge", 0.875, 0.875, 0.292], ["Ge", 0.0, 0.0, 0.2503], ["Ge", 0.25, 0.25, 0.2503], ["Ge", 0.0, 0.5, 0.2503], ["Ge", 0.25, 0.75, 0.2503], ["Ge", 0.5, 0.0, 0.2503], ["Ge", 0.75, 0.25, 0.2503], ["Ge", 0.5, 0.5, 0.2503], ["Ge", 0.75, 0.75, 0.2503], ["Ge", 0.125, 0.375, 0.2086], ["Ge", 0.375, 0.125, 0.2086], ["Ge", 0.125, 0.875, 0.2086], ["Ge", 0.375, 0.625, 0.2086], ["Ge", 0.625, 0.375, 0.2086], ["Ge", 0.875, 0.125, 0.2086], ["Ge", 0.625, 0.875, 0.2086], ["Ge", 0.875, 0.625, 0.2086], ["Ge", 0.0, 0.25, 0.1669], ["Ge", 0.25, 0.0, 0.1669], ["Ge", 0.0, 0.75, 0.1669], ["Ge", 0.25, 0.5, 0.1669], ["Ge", 0.5, 0.25, 0.1669], ["Ge", 0.75, 0.0, 0.1669], ["Ge", 0.5, 0.75, 0.1669], ["Ge", 0.75, 0.5, 0.1669], ["Ge", 0.125, 0.125, 0.1251], ["Ge", 0.375, 0.375, 0.1251], ["Ge", 0.125, 0.625, 0.1251], ["Ge", 0.375, 0.875, 0.1251], ["Ge", 0.625, 0.125, 0.1251], ["Ge", 0.875, 0.375, 0.1251], ["Ge", 0.625, 0.625, 0.1251], ["Ge", 0.875, 0.875, 0.1251], ["Ge", 0.0017, 0.0012, 0.0828], ["Ge", 0.2537, 0.2514, 0.0846], ["Ge", 0.0034, 0.498, 0.0833], ["Ge", 0.2524, 0.7524, 0.0817], ["Ge", 0.4995, 0.9992, 0.0804], ["Ge", 0.7507, 0.2492, 0.0832], ["Ge", 0.4988, 0.5017, 0.0829], ["Ge", 0.7491, 0.7499, 0.0827], ["Ge", 0.1473, 0.3915, 0.0428], ["Ge", 0.3544, 0.1144, 0.0408], ["Ge", 0.1247, 0.8769, 0.039], ["Ge", 0.3919, 0.641, 0.0395], ["Ge", 0.6176, 0.3674, 0.0419], ["Ge", 0.8903, 0.1402, 0.0415], ["Ge", 0.6363, 0.8778, 0.0376], ["Ge", 0.874, 0.6194, 0.0424], ["Ge", 0.0404, 0.2563, 0.0022], ["Ge", 0.2249, 0.0048, 0.9901], ["Ge", 0.0099, 0.729, 0.0004], ["Ge", 0.2616, 0.5275, 0.9981], ["Ge", 0.4634, 0.2632, 0.0045], ["Ge", 0.7666, 0.0145, 0.0008], ["Ge", 0.5365, 0.7351, 0.9924], ["Ge", 0.7347, 0.5044, 0.0038], ["O", 0.3384, 0.8711, 0.6101], ["O", 0.7317, 0.0072, 0.6199], ["O", 0.4777, 0.4588, 0.4602], ["O", 0.0006, 0.3902, 0.6345], ["O", 0.9746, 0.7339, 0.9469], ["Ga", 0.8353, 0.7626, 0.6904], ["O", 0.5187, 0.492, 0.9238], ["O", 0.0575, 0.5851, 0.7568], ["O", 0.3705, 0.1155, 0.661], ["O", 0.1306, 0.9393, 0.9482], ["Hf", 0.3175, 0.9303, 0.5592], ["O", 0.9203, 0.6173, 0.6776], ["O", 0.2717, 0.288, 0.4605], ["Ga", 0.8484, 0.8761, 0.4837], ["Ga", 0.0471, 0.876, 0.6478], ["O", 0.6306, 0.1779, 0.6709], ["O", 0.1811, 0.2793, 0.6726], ["O", 0.6928, 0.92, 0.4967], ["O", 0.5156, 0.3591, 0.8512], ["Ga", 0.3663, 0.9473, 0.6544], ["O", 0.8063, 0.8662, 0.8792], ["Ga", 0.0691, 0.6757, 0.4875], ["O", 0.0516, 0.5233, 0.8989], ["O", 0.4847, 0.2373, 0.9513], ["Ga", 0.7715, 0.7127, 0.8574], ["Ga", 0.0007, 0.6788, 0.7982], ["O", 0.366, 0.3867, 0.9872], ["N", 0.5061, 0.6848, 0.5103], ["O", 0.8318, 0.7358, 0.7435], ["Ga", 0.9441, 0.2406, 0.6203], ["Ga", 0.616, 0.1488, 0.9341], ["Ga", 0.504, 0.8073, 0.8071], ["O", 0.5324, 0.9038, 0.6573], ["Ga", 0.1207, 0.6932, 0.5777], ["Hf", 0.1746, 0.4515, 0.552], ["O", 0.6434, 0.6162, 0.9815], ["Ga", 0.6834, 0.5163, 0.9185], ["O", 0.0224, 0.3456, 0.9589], ["O", 0.6312, 0.5975, 0.436], ["O", 0.8048, 0.7367, 0.4606], ["N", 0.8009, 0.2418, 0.5941], ["Ga", 0.1534, 0.4841, 0.7929], ["O", 0.7669, 0.3864, 0.6659], ["Ga", 0.1523, 0.1531, 0.5598], ["Hf", 0.6759, 0.9769, 0.852], ["Ga", 0.5889, 0.8196, 0.5262], ["Ga", 0.7727, 0.0948, 0.571], ["N", 0.0013, 0.8022, 0.5973], ["Ga", 0.4217, 0.6271, 0.9203], ["O", 0.1221, 0.6262, 0.9846], ["O", 0.3527, 0.1386, 0.806], ["O", 0.8775, 0.0046, 0.5448], ["Ga", 0.8749, 0.4974, 0.6419], ["O", 0.0819, 0.1588, 0.6094], ["Ga", 0.1042, 0.3517, 0.7128], ["N", 0.2238, 0.71, 0.4697], ["O", 0.5071, 0.0642, 0.4597], ["O", 0.9798, 0.8063, 0.5094], ["O", 0.5764, 0.0135, 0.9048], ["O", 0.3482, 0.8067, 0.8189], ["O", 0.7494, 0.6684, 0.9102], ["O", 0.1138, 0.1299, 0.9795], ["O", 0.8914, 0.6254, 0.8359], ["Ga", 0.4433, 0.9244, 0.9273], ["O", 0.7772, 0.1519, 0.7328], ["O", 0.869, 0.3731, 0.4343], ["O", 0.1486, 0.6281, 0.8211], ["Ga", 0.0035, 0.9111, 0.5517], ["O", 0.9516, 0.3405, 0.7328], ["Ga", 0.6789, 0.2767, 0.6297], ["Ga", 0.3675, 0.4266, 0.8563], ["Ga", 0.1109, 0.3669, 0.9084], ["O", 0.7466, 0.7549, 0.6448], ["N", 0.2756, 0.3515, 0.8965], ["Ga", 0.1967, 0.1325, 0.6511], ["Ga", 0.3705, 0.3725, 0.4888], ["N", 0.9588, 0.1406, 0.8039], ["O", 0.3672, 0.9874, 0.9697], ["O", 0.5084, 0.9654, 0.8241], ["O", 0.1794, 0.7617, 0.8927], ["Ga", 0.0624, 0.6221, 0.7042], ["O", 0.7809, 0.4408, 0.9562], ["Ga", 0.9277, 0.4722, 0.8615], ["Ga", 0.3218, 0.29, 0.7741], ["O", 0.7252, 0.1927, 0.4611], ["O", 0.1636, 0.5554, 0.6039], ["O", 0.6511, 0.1453, 0.5364], ["Ga", 0.8638, 0.3016, 0.9323], ["Ga", 0.6092, 0.3051, 0.5414], ["Ga", 0.6456, 0.8655, 0.6211], ["O", 0.2514, 0.7594, 0.5495], ["Hf", 0.6763, 0.3004, 0.8506], ["O", 0.7041, 0.9119, 0.7105], ["O", 0.0172, 0.4244, 0.8164], ["O", 0.1094, 0.7701, 0.6906], ["O", 0.9081, 0.9101, 0.6754], ["Ga", 0.6443, 0.0761, 0.4863], ["O", 0.6466, 0.0953, 0.9826], ["Ga", 0.9924, 0.0435, 0.9454], ["Ga", 0.8314, 0.724, 0.5973], ["O", 0.3049, 0.427, 0.8066], ["Ga", 0.3933, 0.2625, 0.5815], ["O", 0.156, 0.9792, 0.7516], ["O", 0.911, 0.9855, 0.4516], ["Ga", 0.1189, 0.6448, 0.9277], ["Ga", 0.168, 0.4241, 0.6386], ["Ga", 0.34, 0.6754, 0.508], ["Ga", 0.4811, 0.1717, 0.6986], ["Ga", 0.1678, 0.9341, 0.8939], ["Hf", 0.7737, 0.0424, 0.6777], ["Ga", 0.3958, 0.3676, 0.9332], ["O", 0.4754, 0.9252, 0.54], ["O", 0.2735, 0.365, 0.5986], ["O", 0.3335, 0.9639, 0.8892], ["O", 0.1512, 0.4938, 0.6892], ["O", 0.4426, 0.2945, 0.5296], ["Ga", 0.2025, 0.8958, 0.71], ["Ga", 0.7307, 0.8464, 0.7609], ["Ga", 0.8361, 0.803, 0.9288], ["O", 0.9001, 0.17, 0.6693], ["Ga", 0.9521, 0.3039, 0.788], ["O", 0.3764, 0.8724, 0.4362], ["Ga", 0.4992, 0.1371, 0.7785], ["O", 0.568, 0.7977, 0.7578], ["Hf", 0.0603, 0.984, 0.7968], ["N", 0.4828, 0.7664, 0.9418], ["O", 0.6418, 0.7797, 0.8351], ["O", 0.3737, 0.5973, 0.8683], ["Ga", 0.5846, 0.5519, 0.4935], ["O", 0.6904, 0.7975, 0.573], ["O", 0.0767, 0.5943, 0.5358], ["O", 0.7927, 0.309, 0.8034], ["O", 0.8431, 0.5676, 0.5962], ["N", 0.1743, 0.9755, 0.6615], ["O", 0.6595, 0.4388, 0.52], ["O", 0.7548, 0.4605, 0.8711], ["O", 0.6265, 0.1554, 0.8118], ["O", 0.9837, 0.8348, 0.8006], ["O", 0.6975, 0.2682, 0.9101], ["O", 0.0112, 0.557, 0.4581], ["N", 0.9592, 0.3099, 0.8848], ["Ga", 0.3458, 0.9953, 0.835], ["O", 0.7552, 0.9658, 0.7962], ["O", 0.8545, 0.9296, 0.9636], ["O", 0.1664, 0.3339, 0.7614], ["Ga", 0.9422, 0.1556, 0.8615], ["O", 0.1203, 0.1167, 0.4353], ["O", 0.0243, 0.041, 0.8914], ["Ga", 0.783, 0.134, 0.7875], ["O", 0.5495, 0.2996, 0.5962], ["O", 0.1797, 0.9713, 0.8382], ["Ga", 0.8285, 0.2811, 0.7034], ["O", 0.3616, 0.8674, 0.7041], ["O", 0.2829, 0.5672, 0.945], ["O", 0.8764, 0.1537, 0.9539], ["O", 0.3048, 0.5008, 0.5177], ["Ga", 0.5262, 0.8918, 0.7138], ["O", 0.125, 0.2937, 0.5376], ["O", 0.7805, 0.1167, 0.8614], ["O", 0.1421, 0.9957, 0.5456], ["N", 0.4525, 0.2653, 0.7435], ["O", 0.515, 0.0426, 0.7333], ["Ga", 0.2623, 0.7028, 0.8487], ["O", 0.3102, 0.1215, 0.5765]]}, "definitions": "The barrier for holes is the channel's valence edge less the insulator's, and that for electrons is the insulator's conduction edge less the channel's. By our own rule, the glass's valence edge passes over one filled level for every 20 anions, which in oxides usually puts it 0.2 to 0.7 eV under the highest, and with nitrogen can put it further. Its conduction edge passes over up to as many empty levels that are spread over fewer than ten atoms.", "run_times": ["r²SCAN and HSE06 on the channel's crystal in our DFT code (8 atoms): 44 s on 16 vCPUs (Intel Xeon).", "melt, quench and vibrations of the glass with PET-MAD, 6 runs (124 atoms): 2,053 to 2,212 s each on 4 vCPUs (AMD EPYC).", "r²SCAN relaxation of the glass in our DFT code, 6 runs (124 atoms): 261 to 579 s each on 16 vCPUs (AMD EPYC, Intel Xeon).", "levels of the glass in our DFT code, once with HSE06 and twice with dielectric-dependent PBE0, 6 runs (124 atoms): 468 to 826 s each on 16 vCPUs (AMD EPYC, Intel Xeon).", "melt and quench of the insulator on the channel with PET-MAD, 10 runs (252 atoms): 632 to 1,482 s each on 16 vCPUs (AMD EPYC, Intel Xeon).", "r²SCAN relaxation of the stack in our DFT code, 10 runs (252 atoms): 307 to 1,088 s each on 16 vCPUs (AMD EPYC, Intel Xeon)."]}